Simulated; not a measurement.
{"formula": "LaV0.125Y0.875O3", "space_group": "Pnma", "property": "random alloy", "of": {"alloy": "LaV1-xYxO3", "x": 0.875}, "method": {"name": "r²SCAN+U (U = 1 eV on V) on a special quasirandom cell of 80 atoms, at 0 K and without the entropy of mixing; the gap is HSE06's without spin–orbit coupling, from that cell's highest filled level to its lowest empty one", "program": "The DFT code, and icet 4.0 for the arrangement", "known_error": "In our tests on seven magnetic oxides of Ti or V, HSE06's gap was 0.9 to 2.2 eV wider than the measured one."}, "notes": ["The gap is that of one small arrangement, whose outermost levels may lie on a few atoms, so it can differ in a larger cell.", "In our tests two codes' mixing energies differed by up to 1.3 meV per atom, which here would be 0.06 eV in the interaction parameter.", "r²SCAN+U can choose the wrong magnetic order for an end member, or give one to a crystal that really has none.", "The cell holds only 2 V atoms, so it is a rough stand-in for a random alloy.", "The distances are means over each shared site's 6 nearest atoms.", "The formation energy is relative to double hcp La, hcp Y (ferromagnetic in r²SCAN, unlike the real metal; the moments lower that metal by about 40 meV per Y atom), V's fitted energy and O₂'s fitted energy."], "values": {"band_gap_eV": 3.17, "mixing_energy_meV_per_atom": 16.3, "interaction_parameter_eV_per_shared_site": 0.745, "formation_energy_eV_per_atom": -3.761, "net_spin_moment_μB_per_atom": null, "mean_sizes_of_spin_moments_in_atomic_spheres_μB": {"V": 1.54}, "density_g_per_cm3": 6.04, "volume_Å3_per_atom": 14.9, "volume_above_vegards_law_percent": 0.3, "mean_nearest_neighbour_distances_Å": {"V–O": 2.09, "Y–O": 2.26}}, "structure": {"cell": {"a": 6.048, "b": 8.431, "c": 5.844}, "sites": [["La", "4c", 0.0498, 0.25, 0.4853], [{"V": 0.125, "Y": 0.875}, "4a", 0, 0, 0], ["O", "4c", 0.4455, 0.25, 0.6233], ["O", "8d", 0.1951, 0.5657, 0.6935]], "relaxed_in": "r²SCAN+U", "starting_structure": "one between the relaxed LaVO3 and LaYO3, both begun in the structure of LaVO3, which is a measured one from the Crystallography Open Database"}, "ground_state": {"method": "r²SCAN+U", "program": "dft", "energy_above_hull_meV_per_atom": 30}, "notes_on_the_results": {"notes": ["LaYO3 keeps this space group, but differs much from LaVO3 in its atoms' places or its cell's shape, and the mixing energy and Vegard's law are taken from that form.", "Among measured and predicted phases the hull is of La2O3 (P-3m1), Y2O3 (Ia-3) and LaVO3 (Pnma), and lies 14 meV per atom below those end members.", "The cell's spins were started in the antiferromagnetic order that was found for LaVO3, with its ions' orbitals filled as in the end members. No other start was tried, so a lower state may exist, and a real alloy's spins may be disordered. The mixing energy is taken from each end member's own lowest state, which for LaYO3 has no moments.", "The cell's net moment of 0.05 μB per atom doesn't count as a value, since it depends on how this one arrangement shares the atoms between the two directions of spin.", "The structure is the supercell's average, in LaVO3's symmetry, and the atoms lie up to 0.29 Å from its sites. A learned potential took the relaxation's first steps, and DFT finished it."]}, "run_times": {"this_property": ["r²SCAN+U single point, 10 runs (20 atoms): from 9 s (36 k-points, light settings) to 75 s (36 k-points, spin-polarised) on 4 vCPUs, summing to 5.2 min.", "r²SCAN+U single point, 18 runs (spin-polarised): from 11 s (20 atoms, 36 k-points, light settings) to 15 min (80 atoms, 48 k-points) on 16 vCPUs, summing to 21 min.", "r²SCAN+U search for the lowest filling of the orbitals, 3 runs (20 atoms, spin-polarised, light settings): from 95 s (12 k-points) to 5.2 min (18 k-points) on 4 vCPUs, summing to 8.9 min.", "r²SCAN+U relaxation, 4 runs (20 atoms, 36 k-points, spin-polarised): from 51 s (5 steps) to 4.1 min (14 steps) on 4 vCPUs (Intel Xeon), summing to 7.8 min.", "r²SCAN+U relaxation, 2 runs (20 atoms, 150 k-points, spin-polarised, 2 steps): 4 to 8 s each on one H100 GPU.", "r²SCAN+U relaxation (80 atoms, 12 k-points, spin-polarised, 5 steps): 6.4 min on 16 vCPUs (AMD EPYC).", "r²SCAN+U single point with band energies, 3 runs (spin-polarised): from 49 s (20 atoms, 150 k-points, bands at 144 k-points) to 17 min (80 atoms, 48 k-points, bands at 50 k-points) on 16 vCPUs, summing to 33 min.", "r²SCAN+U single point with band energies, 2 runs (20 atoms, 150 k-points, spin-polarised): 47 s (bands at 30 k-points) and 94 s (bands at 52 k-points) on 4 vCPUs.", "The learned potential PET-MAD, first guess at the structure, which DFT may not use (20 atoms): 13 s on 4 vCPUs (AMD EPYC).", "r²SCAN single point, 3 runs (20 atoms): from 21 s (36 k-points, spin-polarised) to 25 s (144 k-points) on 4 vCPUs (AMD EPYC), summing to 70 s.", "r²SCAN relaxation, 2 runs (20 atoms, 6 steps): 9 s (24 k-points) and 14 s (36 k-points) on 16 vCPUs (AMD EPYC).", "r²SCAN single point with band energies, 3 runs (20 atoms, 144 k-points): from 10 s (bands at 15 k-points) to 19 s (bands at 36 k-points) on 16 vCPUs, summing to 43 s.", "The learned potential PET-OMat, relaxations of the shaken end members, with the choice of their supercell (80 atoms): 38 s on 4 vCPUs (Intel Xeon).", "icet and the learned potential PET-OMat, search for a special quasirandom structure, and its relaxation to start DFT from (80 atoms): 37 s on 4 vCPUs (Intel Xeon).", "HSE06 single point with band energies (80 atoms, 4 k-points, bands at 3 k-points, spin-polarised): 7.2 min on 32 vCPUs (AMD EPYC).", "Together these used 22 vCPU-hours and 13 s of an H100.", "Its runs, timed or not, include those on its pure end members."]}}